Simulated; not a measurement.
{"formula": "Cu3In2GaSe6", "space_group": "C2", "property": "point defect", "of": {"defect": "In vacancy", "site": ["In", "2a", 0, 0.501, 0]}, "method": {"name": "HSE06 supercell at one k-point, with the atoms held where r²SCAN left them after a search in PBEsol, and corrected for its size", "program": "VASP 6.6.1, with our DFT code for the band gap and the permittivities, and pydefect 0.10.1 for the correction"}, "notes": ["Charges from +1 to −3 were calculated, in a supercell of 72 atoms whose images lie 11.5 Å apart. There, at one mean-value k-point, away from Γ, VASP relaxed 32 defect structures with PBEsol, and then, with r²SCAN, the best at each charge that the defect held. A relaxation stops, often at its first step in the second functional, once it is predicted to gain under 4 meV more in the first or 8 meV in the second, and that gain is counted. One that runs out of steps may have up to 50 meV left. The size correction (after Kumagai and Oba) uses a static permittivity of 11.7 to 12.3 by axis, from our DFT code's perturbation theory with r²SCAN. That functional gives this crystal a direct gap of only 0.20 eV, so the permittivity is a rough one, from a coarse k-mesh that avoids the points of high symmetry. Of three sites it is on the one that is lowest at a charge of −3, by 0.02 and 0.03 eV in PBEsol. Its other charges were started only there, and on another site its levels may differ.", "The remaining notes are on the crystal's structure and ground state.", "r²SCAN puts Cu's and Ag's filled d levels too high, so such a compound's gap is typically 0.6 to 1.1 eV too narrow, and can close."], "caution": "Some of these results are doubtful; see the notes after them.", "structure": {"cell": {"a": 8.107, "b": 11.491, "c": 12.828, "beta": 108.41}, "sites": [["Cu", "2a", 0, 0, 0], ["Cu", "2b", 0, 0.2508, 0.5], ["Cu", "4c", 0.1661, 0.502, 0.3288], ["Cu", "4c", 0.1717, 0.7517, 0.8412], ["In", "2a", 0, 0.501, 0], ["In", "2b", 0, 0.7516, 0.5], ["In", "4c", 0.1656, 1.0014, 0.3295], ["Ga", "4c", 0.1659, 0.2509, 0.8318], ["Se", "4c", 0.0745, 0.6287, 0.6802], ["Se", "4c", 0.0765, 0.8686, 0.1552], ["Se", "4c", 0.089, 0.3692, 0.1752], ["Se", "4c", 0.0968, 0.1321, 0.6652], ["Se", "4c", 0.2306, 0.3798, 0.4897], ["Se", "4c", 0.2326, 0.1303, -0.0034]], "relaxed_in": "r²SCAN", "starting_structure": "a calculated one from the Materials Project"}, "values": {"host_band_gap_eV": 0.95, "stable_charges": [0, -1, -2, -3], "further_charges_may_be_stable": true, "transition_levels": [{"charges": "0/-1", "above_valence_band_eV": null, "below_conduction_band_eV": null}, {"charges": "-1/-2", "above_valence_band_eV": null, "below_conduction_band_eV": null}, {"charges": "-2/-3", "above_valence_band_eV": null, "below_conduction_band_eV": null}]}, "ground_state": {"method": "r²SCAN", "program": "our DFT code", "energy_above_hull_meV_per_atom": 4, "magnetic_order": "none"}, "notes_on_the_results": {"notes": ["VASP then ran HSE06 on four of the defect's structures and on the perfect cell, with the atoms held. Those are the states that were stable in r²SCAN or might become so, and the hybrid hasn't tested any other charge. The valence-band top is the perfect cell's highest level, moved by r²SCAN's step from its k-point to the true top, and the gap of 1.0 eV is HSE06's by our DFT code.", "A carrier is widely spread in the hybrid. In so small a cell its exchange with itself and the size correction then make its level too deep, so that isn't settled. In our tests such acceptors came out 0.15 to 0.35 eV deeper than measured.", "As the Fermi level rises through the gap, the defect's charge goes from 0 to −1, then −2, then −3. (0/−1) is shallow: no deeper state of its hole was found, and a hydrogen-like model with a calculated band mass of 0.46 free-electron masses binds it by roughly 0.043 eV. (−1/−2) isn't settled, and came out 0.43 eV above the valence-band top and 0.52 eV below the conduction-band bottom. (−2/−3) isn't settled, and came out 0.78 eV above the valence-band top and 0.17 eV below the conduction-band bottom. No positive state was found to be stable in the gap (though the crossing (+1/−1) lies only 0.04 eV inside the valence band).", "Counting from the valence-band top, the study from r²SCAN's energies, in the same gap, has (+1/−1) at 0.06 eV; (−1/−2) at 0.31 eV; (−2/−3) at 0.59 eV.", "At a charge of −3, its 4 nearest Se (at first 2.62 Å away) move about 0.25 Å inwards. At a charge of −2, with one unpaired electron and 33% of the atoms' spin on two Se and two Cu, its 4 nearest Se (at first 2.62 Å away) move about 0.25 Å inwards. At a charge of −1, its 4 nearest Se (at first 2.62 Å away) move about 0.25 Å inwards.", "At a charge of −1 and −2 a carrier has a wide orbital, which in so small a cell gains up to 0.08 eV too much by exchange with itself, so it may be bound that much less.", "At a charge of −1 or above, the vacancy's holes can bond the anions around it in many ways. So further starting structures brought those anions together, or moved one towards the empty site. The most promising new structures, if any, were also relaxed in r²SCAN, and count where it finds them clearly lower. A still lower one isn't ruled out. That near the conduction-band bottom, and at so high a charge, (−2/−3) may not lie in the gap at all, given the error of the correction for the cell's size.", "The study in r²SCAN has these doubts, which the hybrid hasn't tested. With the Fermi level at the valence-band top, Cu on In's site and a distant vacancy of Cu together cost 1.3 eV less, so there this vacancy may turn into such a pair.", "In r²SCAN another spin lay about as low at a charge of −1. The hybrid wasn't run with that spin, so such a charge may be more stable than it seems here."], "on_the_method": {"known_error": "This sort of defect wasn't checked systematically, but donors' levels deeper than 0.1 eV were 0.3 eV from measured ones on average, and anion vacancies' 0.5 eV."}}, "run_times": {"this_property": ["Our DFT code, r²SCAN single point (24 atoms, 18 k-points): 31 s on 4 vCPUs (AMD EPYC).", "Our DFT code, HSE06 single point, 2 runs (24 atoms, 30 k-points): 5.0 to 5.2 min each on 32 vCPUs (AMD EPYC).", "Our DFT code, HSE06 single point with band energies (24 atoms, 30 k-points, bands at 5 k-points): 8.4 min on 32 vCPUs (AMD EPYC).", "Our DFT code, r²SCAN single point with band energies (24 atoms, 45 k-points, bands at 4 k-points): 22 s on 16 vCPUs (AMD EPYC).", "Our DFT code, r²SCAN DFPT permittivity and Born charges with their ground state (24 atoms, 18 k-points): 20 min on 16 vCPUs (AMD EPYC).", "Our DFT code, r²SCAN DFPT Γ-point phonons with their ground state (24 atoms, 18 k-points): 3.8 min on 16 vCPUs (AMD EPYC).", "pydefect, finite-size charge corrections, 38 runs: 2 to 4 s each on 4 vCPUs (AMD EPYC), summing to 97 s.", "Its runs, timed or not, include those on the perfect crystal, and the semilocal search for the defect's structures."]}}